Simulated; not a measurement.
{"material": "ZrO2, as a (001) film at -1% biaxial strain", "wanted": "its permittivity, stiffness and piezoelectric constants", "series": ["Fluorite oxides, in a cell of 32 formula units, as a (001) film at -1% strain: the host changes", "ZrO2, in a cell of 32 formula units, as a (001) film: the strain changes", "ZrO2, in a cell of 32 formula units, as a film at -1% strain: the film's plane changes"], "method": "Plane-wave PAW DFT in our DFT code, at 0 K, in a neutral periodic cell of 32 formula units, Zr32O64, with a smooth cutoff centred at 570 eV (510 in HSE06). Structures were searched with the learned potential PET-MAD, and relaxed on the forces of r²SCAN+rVV10. The film is a bulk cell with no surfaces, whose plane is held at this strain from the same composition's stress-free polar phase (positive is tensile). It can stretch and shear out of that plane. The other phases are clamped to that plane, each in the lowest of the orientations that fit it best. One that wasn't found may last in an orientation that fits less well. Values in r²SCAN, PBEsol and LDA are each relaxed again in that functional, on its own lattice. Gaps are between the last filled and the first empty level on four k-points that include Γ, after a search for lower electronic states, and HSE06's are on the r²SCAN+rVV10 structures. Optical permittivities and Born charges are by perturbation theory, on k-points that our DFT code refines. The ions' harmonic response, the stiffness and the Berry phases are by finite differences on the k-point (¼, ¼, ¼).", "definitions": "Permittivities are relative and at fixed strain, stiffnesses are at fixed field, and piezoelectric constants are the proper ones. All are those of one domain, with no part from moving walls, hopping defects or a change of phase. Axes 1, 2 and 3 are x, y and z, which lie along or near each cell's a, b and c. In the polar phase a is the long axis, and c points along the polarisation as counted from the fluorite structure. The tetragonal phase has a cell like the fluorite's, and its fourfold axis is that of its largest shift, which is usually a. d33f is along the normal of the film, with the plane across it clamped. A mean is a third of the trace. Stiffnesses are the slopes of the stress in the strained state, and C13 is that of σ3. The effective polar frequency is that at which one vibration with all the Born charges' strength would give the ions' part of the permittivity. The shifts are means along axis 3, for a field or a strain along it, and linearity is tested only there. Coordinations are Hoppe's effective ones.", "known_errors": ["Mean errors of r²SCAN+rVV10 against measurements at room temperature, with marks that were set beforehand: monoclinic and polar fluorites' static permittivity, 17% on 4 values (mark 25%); bulk yttria-stabilised zirconia's static permittivity, 21% on 4 values (mark 20%) and 44% on 1 change with doping, which misses; doped tetragonal and cubic films' static permittivity, 41% on 6 values (mark 25%), which misses; yttria-stabilised zirconia's optical permittivity, 9% on 1 value (mark 10%).", "For HfO2 and its alloys alone, the sizes were off by these amounts: static permittivity −31 to +145% (8 values).", "For ZrO2 and its alloys alone, the sizes were off by these amounts: static permittivity −11 to +27% (6 values); optical permittivity +9% (1 value).", "Laboratories differ by up to about half on these permittivities. Stiffnesses, piezoelectric constants, strained films and uncompensated vacancies weren't checked against measurements.", "Against denser k-meshes, in one or two doped cells, the semilocal permittivities, stiffnesses and e33 moved by 0.2% at most, and the shears' e by under 2%, but the one k-point splits tetragonal HfO2's two equal principal values by up to 6%.", "In 16 polar cells VASP, along our DFT code's patterns of shifts, differed on average by 2.9% in the ions' part of ε33, 3.7% in e33 and 0.6% in C33.", "In 3 doped hafnias, the standard deviation between two or three quasi-random arrangements was 0 to 2% in the monoclinic phase's mean static permittivity, 1 to 5% in the polar one's, 18 to 39% in the tetragonal one's and 7 to 43% in e33.", "In 5 doped zirconias, the standard deviation between two or three quasi-random arrangements was 0 to 1% in the monoclinic phase's mean static permittivity, 1 to 10% in the polar one's, 2 to 7% in the tetragonal one's and 3 to 32% in e33."], "phases": {"polar orthorhombic (Pca2₁)": {"mean_static_permittivity": {"r²SCAN+rVV10": 24.1, "r²SCAN": 24.8, "PBEsol": 25.4, "LDA": 23.8}, "static_permittivity_normal_to_the_film": {"r²SCAN+rVV10": 26.1, "r²SCAN": 26.8, "PBEsol": 26.8, "LDA": 25.1}, "static_permittivity_11_22_33": {"r²SCAN+rVV10": [20.7, 25.5, 26.1], "r²SCAN": [21.2, 26.4, 26.8], "PBEsol": [21.9, 27.4, 26.8], "LDA": [20.6, 25.6, 25.1]}, "mean_optical_permittivity": {"r²SCAN+rVV10": 5.07, "r²SCAN": 5.05, "PBEsol": 5.53, "LDA": 5.5}, "e33_C_per_m2": {"r²SCAN+rVV10": -1.33, "r²SCAN": -1.14, "PBEsol": -1.24, "LDA": -1.49}, "e31_C_per_m2": {"r²SCAN+rVV10": -1.23, "r²SCAN": -1.42, "PBEsol": -1.14, "LDA": -0.89}, "e32_C_per_m2": {"r²SCAN+rVV10": -1.91, "r²SCAN": -1.87, "PBEsol": -1.8, "LDA": -1.75}, "e15_C_per_m2": {"r²SCAN+rVV10": -0.15, "r²SCAN": -0.19, "PBEsol": -0.15, "LDA": -0.1}, "e24_C_per_m2": {"r²SCAN+rVV10": 0.79, "r²SCAN": 0.8, "PBEsol": 0.84, "LDA": 0.84}, "d33f_pm_per_V": {"r²SCAN+rVV10": -3.41, "r²SCAN": -2.87, "PBEsol": -3.27, "LDA": -3.82}, "C11_C22_C33_GPa": {"r²SCAN+rVV10": [419, 394, 391], "r²SCAN": [402, 395, 396], "PBEsol": [405, 381, 380], "LDA": [437, 399, 392]}, "C23_C13_C12_GPa": {"r²SCAN+rVV10": [136, 126, 175], "r²SCAN": [137, 120, 166], "PBEsol": [135, 127, 172], "LDA": [143, 142, 191]}, "C44_C55_C66_GPa": {"r²SCAN+rVV10": [90, 97, 138], "r²SCAN": [88, 92, 133], "PBEsol": [84, 91, 131], "LDA": [88, 99, 140]}, "gap_eV": {"r²SCAN+rVV10": 4.39, "r²SCAN": 4.39, "PBEsol": 3.85, "LDA": 3.89, "HSE06": 5.51}, "lattice_constants_A": {"r²SCAN+rVV10": [5.218, 5.01, 5.116], "r²SCAN": [5.233, 5.021, 5.129], "PBEsol": [5.204, 5.0, 5.105], "LDA": [5.161, 4.966, 5.067]}, "what_explains_them_in_r²SCAN+rVV10": {"volume_per_cation_site_A3": 33.44, "density_g_per_cm3": 6.119, "by_element": {"Zr": {"coordination": 6.8, "bond_A": 2.139, "bader_charge_e": 2.69, "mean_born_charge_e": 5.38, "shift_against_O_pm_per_MV_per_cm": 0.84, "shift_against_O_pm_per_percent_of_strain": -1.04}, "O": {"coordination": 3.4, "bond_A": 2.137, "bader_charge_e": -1.34, "mean_born_charge_e": -2.69}}, "mean_stress_in_the_plane_GPa": -4.8, "anions'_mean_polar_shift_A": 0.298, "effective_polar_frequency_per_cm": 317, "ions'_part_of_the_permittivity_33": {"linear": 21.1, "between fields of ±1 MV/cm": 21.1}, "with_the_ions_clamped": {"e33_C_per_m2": 0.68, "C33_GPa": 430}, "ions'_part_of_e33_C_per_m2": {"linear": -2.01, "between strains of ±0.5%": -2.02}}}, "tetragonal (P4₂/nmc)": {"orientation": "It has its fourfold axis in the film's plane.", "mean_static_permittivity": {"r²SCAN+rVV10": 44.0, "r²SCAN": 49.5, "PBEsol": 47.5, "LDA": 39.2}, "static_permittivity_normal_to_the_film": {"r²SCAN+rVV10": 60.0, "r²SCAN": 69.2, "PBEsol": 64.8, "LDA": 50.9}, "static_permittivity's_principal_values": {"r²SCAN+rVV10": [18.1, 53.9, 60.0], "r²SCAN": [17.9, 61.3, 69.2], "PBEsol": [19.3, 58.2, 64.8], "LDA": [19.8, 47.1, 50.9]}, "mean_optical_permittivity": {"r²SCAN+rVV10": 5.1, "r²SCAN": 5.08, "PBEsol": 5.58, "LDA": 5.58}, "gap_eV": {"r²SCAN+rVV10": 4.63, "r²SCAN": 4.64, "PBEsol": 4.05, "LDA": 4.02, "HSE06": 5.73}, "lattice_constants_A": {"r²SCAN+rVV10": [5.218, 5.01, 5.099], "r²SCAN": [5.233, 5.021, 5.112], "PBEsol": [5.204, 5.0, 5.085], "LDA": [5.161, 4.966, 5.043]}, "share_of_Hf_and_Zr_with_eight_bonds_of_those_that_vacancies_allow": {"r²SCAN+rVV10": 1.0, "r²SCAN": 1.0, "PBEsol": 1.0, "LDA": 1.0}, "what_explains_them_in_r²SCAN+rVV10": {"volume_per_cation_site_A3": 33.33, "density_g_per_cm3": 6.14, "by_element": {"Zr": {"coordination": 6.7, "bond_A": 2.15, "bader_charge_e": 2.7, "mean_born_charge_e": 5.45, "shift_against_O_pm_per_MV_per_cm": 2.11}, "O": {"coordination": 3.3, "bond_A": 2.15, "bader_charge_e": -1.35, "mean_born_charge_e": -2.73}}, "mean_stress_in_the_plane_GPa": -3.0, "anions'_mean_tetragonal_shift_along_a_b_c_A": [0.26, 0.0, 0.0], "effective_polar_frequency_per_cm": 223, "ions'_part_of_the_permittivity_33": {"linear": 54.7, "between fields of ±1 MV/cm": 54.6}}}, "monoclinic (P2₁/c)": {"orientation": "It has its long axis (when stress-free) along the film's normal and its twofold axis in the film's plane.", "mean_static_permittivity": {"r²SCAN+rVV10": 19.3, "r²SCAN": 19.6, "PBEsol": 20.1, "LDA": 19.0}, "static_permittivity_normal_to_the_film": {"r²SCAN+rVV10": 16.1, "r²SCAN": 16.4, "PBEsol": 16.7, "LDA": 15.8}, "static_permittivity's_principal_values": {"r²SCAN+rVV10": [15.9, 20.4, 21.5], "r²SCAN": [16.1, 21.0, 21.7], "PBEsol": [16.4, 21.3, 22.5], "LDA": [15.6, 20.0, 21.3]}, "mean_optical_permittivity": {"r²SCAN+rVV10": 4.92, "r²SCAN": 4.89, "PBEsol": 5.34, "LDA": 5.33}, "gap_eV": {"r²SCAN+rVV10": 4.26, "r²SCAN": 4.21, "PBEsol": 3.64, "LDA": 3.67, "HSE06": 5.33}, "lattice_constants_A": {"r²SCAN+rVV10": [5.218, 5.01, 5.313], "r²SCAN": [5.233, 5.021, 5.351], "PBEsol": [5.204, 5.0, 5.326], "LDA": [5.161, 4.966, 5.276]}, "what_explains_them_in_r²SCAN+rVV10": {"angles_deg": [81.8, 90.0, 90.0], "volume_per_cation_site_A3": 34.37, "density_g_per_cm3": 5.953, "by_element": {"Zr": {"coordination": 6.7, "bond_A": 2.132, "bader_charge_e": 2.68, "mean_born_charge_e": 5.31, "shift_against_O_pm_per_MV_per_cm": 0.45}, "O": {"coordination": 3.4, "bond_A": 2.132, "bader_charge_e": -1.34, "mean_born_charge_e": -2.66}}, "mean_stress_in_the_plane_GPa": -5.2, "effective_polar_frequency_per_cm": 360, "ions'_part_of_the_permittivity_33": {"linear": 11.5, "between fields of ±1 MV/cm": 11.5}}}}, "changes": {"from": "ZrO2, as a (001) film at 0% biaxial strain", "the polar phase's static permittivity normal to the film": {"r²SCAN+rVV10": -0.6, "r²SCAN": -0.8, "PBEsol": -0.6, "LDA": -0.4, "methods_agree_on_the_sign": "yes"}, "the polar phase's e33, in C/m²": {"r²SCAN+rVV10": 0.33, "r²SCAN": 0.35, "PBEsol": 0.33, "LDA": 0.29, "methods_agree_on_the_sign": "yes"}, "the polar phase's d33 with its plane clamped, in pm/V": {"r²SCAN+rVV10": 1.01, "r²SCAN": 1.04, "PBEsol": 1.03, "LDA": 0.95, "methods_agree_on_the_sign": "yes"}, "the tetragonal phase's static permittivity normal to the film, with its fourfold axis in the film's plane": {"r²SCAN+rVV10": -9.7, "r²SCAN": -12.5, "PBEsol": -11.6, "LDA": -7.4, "methods_agree_on_the_sign": "yes"}, "the monoclinic phase's static permittivity normal to the film, with its long axis (when stress-free) along the film's normal and its twofold axis in the film's plane": {"r²SCAN+rVV10": -0.3, "r²SCAN": -0.4, "PBEsol": -0.3, "LDA": -0.2, "methods_agree_on_the_sign": "too close to tell"}}, "r²SCAN+rVV10_structure_of_the_polar_phase": {"cell_A": [[10.436, 0.0, 0.0], [0.0, 10.021, 0.0], [-0.001, -0.002, 10.233]], "fractional_positions": {"Zr": "0.9844 0.9910 0.0001; 0.9844 0.9910 0.5001; 0.0156 0.7590 0.7500; 0.0156 0.7590 0.2500; 0.9844 0.4910 0.0001; 0.9844 0.4910 0.5001; 0.0156 0.2590 0.7500; 0.0156 0.2590 0.2500; 0.7657 0.9910 0.7501; 0.7657 0.9910 0.2501; 0.7343 0.7590 0.0000; 0.7343 0.7590 0.5000; 0.7657 0.4910 0.7501; 0.7657 0.4910 0.2501; 0.7343 0.2590 0.0000; 0.7343 0.2590 0.5000; 0.4844 0.9910 0.0001; 0.4844 0.9910 0.5001; 0.5156 0.7590 0.7500; 0.5156 0.7590 0.2500; 0.4844 0.4910 0.0001; 0.4844 0.4910 0.5001; 0.5156 0.2590 0.7500; 0.5156 0.2590 0.2500; 0.2657 0.9910 0.7501; 0.2657 0.9910 0.2501; 0.2343 0.7590 0.0000; 0.2343 0.7590 0.5000; 0.2657 0.4910 0.7501; 0.2657 0.4910 0.2501; 0.2343 0.2590 0.0000; 0.2343 0.2590 0.5000", "O": "0.8676 0.8545 0.8744; 0.8824 0.8545 0.6244; 0.8676 0.8545 0.3744; 0.8824 0.8545 0.1244; 0.9347 0.5886 0.8175; 0.8154 0.5886 0.5675; 0.9347 0.5886 0.3175; 0.8154 0.5886 0.0675; 0.8676 0.3545 0.8744; 0.8824 0.3545 0.6244; 0.8676 0.3545 0.3744; 0.8824 0.3545 0.1244; 0.9347 0.0886 0.8175; 0.8154 0.0886 0.5675; 0.9347 0.0886 0.3175; 0.8154 0.0886 0.0675; 0.6176 0.8955 0.8744; 0.6324 0.8955 0.6244; 0.6176 0.8955 0.3744; 0.6324 0.8955 0.1244; 0.6847 0.6614 0.8174; 0.5653 0.6615 0.5675; 0.6847 0.6614 0.3174; 0.5653 0.6615 0.0675; 0.6176 0.3955 0.8744; 0.6324 0.3955 0.6244; 0.6176 0.3955 0.3744; 0.6324 0.3955 0.1244; 0.6847 0.1614 0.8174; 0.5653 0.1615 0.5675; 0.6847 0.1614 0.3174; 0.5653 0.1615 0.0675; 0.3676 0.8545 0.8744; 0.3824 0.8545 0.6244; 0.3676 0.8545 0.3744; 0.3824 0.8545 0.1244; 0.4348 0.5886 0.8175; 0.3154 0.5886 0.5675; 0.4348 0.5886 0.3175; 0.3154 0.5886 0.0675; 0.3676 0.3545 0.8744; 0.3824 0.3545 0.6244; 0.3676 0.3545 0.3744; 0.3824 0.3545 0.1244; 0.4348 0.0886 0.8175; 0.3154 0.0886 0.5675; 0.4347 0.0886 0.3175; 0.3154 0.0886 0.0675; 0.1176 0.8955 0.8744; 0.1324 0.8955 0.6244; 0.1176 0.8955 0.3744; 0.1324 0.8955 0.1244; 0.1847 0.6614 0.8174; 0.0653 0.6615 0.5675; 0.1847 0.6614 0.3174; 0.0653 0.6615 0.0675; 0.1176 0.3955 0.8744; 0.1324 0.3955 0.6244; 0.1176 0.3955 0.3744; 0.1324 0.3955 0.1244; 0.1847 0.1614 0.8174; 0.0653 0.1615 0.5675; 0.1847 0.1614 0.3174; 0.0653 0.1615 0.0675"}}, "run_times": ["one phase's search with PET-MAD, and its r²SCAN+rVV10 relaxations in our DFT code, 3 runs (96 atoms): 53 to 91 s each on 4 vCPUs (AMD EPYC).", "one phase's r²SCAN+rVV10 relaxations in our DFT code as a clamped film, with starts and steps from PET-MAD, 3 runs (96 atoms): 84 to 119 s each on 4 vCPUs (AMD EPYC).", "r²SCAN+rVV10 relaxations and responses to fields and strains, for 3 phases, in our DFT code (96 atoms): 4,412 s on 8 vCPUs (AMD EPYC).", "the phases relaxed again in r²SCAN, in our DFT code, with steps from PET-MAD (96 atoms): 221 s on 4 vCPUs (AMD EPYC).", "r²SCAN relaxations and responses to fields and strains, for 3 phases, in our DFT code (96 atoms): 2,412 s on 8 vCPUs (AMD EPYC).", "the phases relaxed again in PBEsol, in our DFT code, with steps from PET-MAD (96 atoms): 141 s on 4 vCPUs (AMD EPYC).", "PBEsol relaxations and responses to fields and strains, for 3 phases, in our DFT code (96 atoms): 1,858 s on 8 vCPUs (AMD EPYC).", "the phases relaxed again in LDA, in our DFT code, with steps from PET-MAD (96 atoms): 167 s on 4 vCPUs (AMD EPYC).", "LDA relaxations and responses to fields and strains, for 3 phases, in our DFT code (96 atoms): 2,155 s on 8 vCPUs (AMD EPYC).", "HSE06 single points in our DFT code, with a search for lower electronic states (96 atoms): 25 s on one H200."]}